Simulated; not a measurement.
{"material": "TaNi₂ on 4H-SiC(0001)", "family": "contacts to silicon carbide", "design": {"semiconductor": "4H-SiC", "face": "(0001)", "contact": "TaNi2"}, "name": "TaNi₂ on 4H-SiC(0001)", "semiconductor": "4H-SiC", "semiconductor_face": "(0001)", "contact": "TaNi2", "contact_structure": "relaxed from COD 1522278", "contact_space_group": "I4/mmm", "spin": "none, so any magnetic order is left out", "terminating_element": null, "segregated_element": null, "method": "Periodic cells of alternating semiconductor and contact, each with two interfaces and its own orientation of the contact, which takes the strain. The learned potential PET-MAD chose each cell's endings and arrangement. Our DFT code then relaxed all but the semiconductor's middle in r²SCAN (PAW, 480 eV). A barrier joins r²SCAN's Fermi level to the bulk's HSE06 band edges through the electrostatic potential in that middle, with spin–orbit coupling in the valence edge. It is the named face's, and the interface energy is the mean of that face's and the opposite one's. The interface energy is against the bulk semiconductor and the strained contact, whose strain energy is the learned potential's, at the chemical potentials given, which are in the middle of any range that is left free, and against the pure element for any added atoms. That with no reservoir has each cell at the potentials that favour it least, of those that the two crystals allow. A relaxation has settled once its forces are under 0.12 eV/Å and the next step promises under 0.03 eV, or once they are under 0.35 eV/Å and two steps have gained under 0.03 eV.", "check_against_measurements": {"summary": "This method failed its comparison with measurements on such contacts. Against 8 published barriers of cleanly laid or reacted contacts on bare 6H-SiC, it was 0.39 eV off (root mean square), and 0.18 eV too high on average. Seven more, on oxygen-covered 3C-SiC, were 0.71 eV too low. Over all 15, the difference between two contacts was 0.51 eV off, which is worse than the 0.41 eV of predicting none, and had the right sign in only 12 of 23 pairs that differ by 0.2 eV or more. Most compounds, and interface energies, are unchecked. The calculated gaps are 0.11 to 0.14 eV under the measured ones in Hara's thesis (Kyoto University). So these values are this method's, and aren't known to be a real contact's.", "properties": {}}, "notes": ["on this polar face the barrier is rough, as the potential's slope in the semiconductor's middle is followed in a straight line to the face", "every interface is clean and at 0 K; the search lets the outer 3 to 4 Å of each crystal mix, which for a reactive metal can take up most or all of the contact, as that may be only 11 Å thick", "the search is short and can miss the lowest arrangement, and the barriers have no image lowering or band bending", "the k-mesh is shifted to leave out the zone's centre, so states at a band's very edge aren't sampled; a negative barrier means that the Fermi level lies in the band, and its size is rough", "VASP supplied the band edges' small steps from the k-mesh to the true extrema, and the spin–orbit shift", "the search could add or remove outer atoms, so the element that meets the contact needn't be the one that usually ends this face"], "electron_barrier_eV": 1.57, "hole_barrier_eV": 1.57, "hse06_band_gap_eV": 3.14, "interface_energy_J_per_m2": 1.68, "interface_energy_with_no_reservoir_J_per_m2": 2.08, "values_are": "means over the cells", "cells_without_a_result": 0, "barrier_standard_error_eV": 0.19, "barrier_standard_error_is": "from the 0.27 eV by which such a contact's cells usually scatter", "chemical_potentials_against_the_elements_eV": {"Si": -0.36, "C": -0.36, "Ta": -0.48, "Ni": -0.24}, "cells": [{"contact_face": "(110)", "contact_strains_percent": [3.7, 2.1], "area_angstrom2": 73.7, "formula": "C72Ni56Si80Ta28", "electron_barrier_eV": 1.61, "hole_barrier_eV": 1.52, "interface_energy_J_per_m2": 1.7, "rough_electron_barrier_at_the_opposite_face_eV": 1.43, "k_mesh": [4, 4, 1], "largest_force_eV_per_angstrom": 0.119, "relaxation_settled": true, "thickest_mixed_layer_angstrom": 0.0, "contact_atoms": 84, "contact_atoms_over_3.6_angstrom_from_the_semiconductors": 60, "structure_from_the_learned_potential": {"lattice_angstrom": [[9.227, 0.0, 0.0], [-4.614, 7.991, 0.0], [-1.008, 2.476, 37.108]], "species": ["Ta", "Ta", "Ta", "Ni", "Ni", "Ni", "Ni", "Ni", "Ta", "Ni", "Ni", "Ni", "Ni", "Ni", "Ni", "Ni", "Ni", "Ni", "Ta", "Ta", "Ta", "Ni", "Ni", "Ta", "Si", "Si", "Si", "Si", "Si", "Si", "Si", "Si", "C", "C", "C", "C", "C", "C", "C", "C", "C", "Si", "Si", "Si", "Si", "Si", "Si", "Si", "Si", "Si", "C", "C", "C", "C", "C", "C", "C", "C", "C", "Si", "Si", "Si", "Si", "Si", "Si", "Si", "Si", "Si", "C", "C", "C", "C", "C", "C", "C", "C", "C", "Si", "Si", "Si", "Si", "Si", "Si", "Si", "Si", "Si", "C", "C", "C", "C", "C", "C", "C", "C", "C", "Si", "Si", "Si", "Si", "Si", "Si", "Si", "Si", "Si", "C", "C", "C", "C", "C", "C", "C", "C", "C", "Si", "Si", "Si", "Si", "Si", "Si", "Si", "Si", "Si", "C", "C", "C", "C", "C", "C", "C", "C", "C", "Si", "Si", "Si", "Si", "Si", "Si", "Si", "Si", "Si", "C", "C", "C", "C", "C", "C", "C", "C", "C", "Si", "Si", "Si", "Si", "Si", "Si", "Si", "Si", "Si", "C", "C", "C", "C", "C", "C", "C", "C", "C", "Si", "Si", "Si", "Si", "Si", "Si", "Si", "Si", "Si", "Ni", "Ni", "Ni", "Ta", "Ni", "Ta", "Ni", "Ta", "Ni", "Ni", "Ta", "Ni", "Ni", "Ni", "Ni", "Ni", "Ni", "Ta", "Ta", "Ta", "Ni", "Ni", "Ni", "Ta", "Ta", "Ta", "Ta", "Ta", "Ni", "Ni", "Ni", "Ni", "Ni", "Ni", "Ni", "Ni", "Ta", "Ta", "Ta", "Ta", "Ni", "Ni", "Ni", "Ni", "Ni", "Ni", "Ni", "Ni", "Ta", "Ta", "Ta", "Ta", "Ni", "Ni", "Ni", "Ni", "Ni", "Ni", "Ni", "Ni"], "cartesian_positions_angstrom": [[5.092, 5.942, -13.756], [0.467, 5.915, -13.709], [2.811, 1.918, -13.726], [5.175, 3.257, -13.707], [5.167, 0.609, -13.687], [2.76, 4.545, -13.703], [-1.864, 7.278, -13.706], [-1.797, 4.587, -13.638], [7.529, 1.88, -13.596], [0.481, 0.579, -13.58], [2.775, 7.264, -13.621], [0.467, 3.274, -13.517], [4.337, 4.569, -11.772], [-0.31, 7.357, -11.763], [6.84, 3.207, -11.663], [2.088, 0.591, -11.594], [4.418, 7.23, -11.54], [2.095, 3.229, -11.549], [4.535, 1.99, -11.517], [2.212, 5.875, -11.508], [-2.457, 5.882, -11.486], [6.684, 0.553, -11.453], [-0.201, 4.657, -11.369], [-0.141, 1.884, -10.34], [0.341, 6.726, -9.838], [5.144, 4.197, -9.803], [2.594, 1.836, -9.757], [-3.406, 7.553, -9.723], [3.172, 7.511, -9.679], [1.293, 4.198, -9.677], [6.44, 1.941, -9.658], [-1.544, 4.142, -9.629], [0.024, 7.061, -7.98], [4.672, 4.42, -7.93], [-0.024, 1.795, -7.906], [3.029, 1.765, -7.905], [-3.108, 7.15, -7.889], [3.081, 7.128, -7.841], [1.535, 4.419, -7.828], [6.161, 1.765, -7.808], [-1.525, 4.431, -7.782], [4.594, 0.866, -7.331], [-1.549, 6.237, -7.305], [3.107, 3.542, -7.296], [4.62, 6.204, -7.28], [1.55, 6.208, -7.248], [1.483, 0.924, -7.226], [7.72, 0.914, -7.202], [0.003, 3.513, -7.199], [6.165, 3.539, -7.18], [1.53, 6.209, -5.359], [4.602, 0.873, -5.397], [3.091, 3.55, -5.384], [4.616, 6.202, -5.375], [7.698, 0.887, -5.322], [6.157, 3.546, -5.31], [-1.535, 6.228, -5.385], [1.53, 0.895, -5.338], [0.01, 3.552, -5.323], [3.075, 7.095, -4.727], [6.146, 1.757, -4.722], [4.614, 4.436, -4.719], [-3.077, 7.105, -4.734], [0.001, 1.781, -4.707], [-1.524, 4.448, -4.719], [-0.001, 7.103, -4.728], [3.075, 1.773, -4.735], [1.548, 4.434, -4.723], [3.076, 7.103, -2.836], [6.152, 1.776, -2.836], [4.614, 4.44, -2.836], [-3.076, 7.103, -2.836], [0.0, 1.776, -2.836], [-1.538, 4.44, -2.836], [0.0, 7.103, -2.836], [3.076, 1.776, -2.836], [1.538, 4.44, -2.836], [0.0, 0.0, -2.205], [7.69, 2.664, -2.205], [6.152, 5.327, -2.205], [-1.538, 7.991, -2.205], [1.538, 2.664, -2.205], [0.0, 5.327, -2.205], [1.538, 7.991, -2.205], [4.614, 2.664, -2.205], [3.076, 5.327, -2.205], [0.0, 0.0, -0.312], [7.69, 2.664, -0.312], [6.152, 5.327, -0.312], [-1.538, 7.991, -0.312], [1.538, 2.664, -0.312], [0.0, 5.327, -0.312], [1.538, 7.991, -0.312], [4.614, 2.664, -0.312], [3.076, 5.327, -0.312], [3.076, 7.103, 0.312], [6.152, 1.776, 0.312], [4.614, 4.44, 0.312], [-3.076, 7.103, 0.312], [0.0, 1.776, 0.312], [-1.538, 4.44, 0.312], [0.0, 7.103, 0.312], [3.076, 1.776, 0.312], [1.538, 4.44, 0.312], [3.076, 7.103, 2.199], [6.152, 1.776, 2.199], [4.614, 4.44, 2.199], [-3.076, 7.103, 2.199], [0.0, 1.776, 2.199], [-1.538, 4.44, 2.199], [0.0, 7.103, 2.199], [3.076, 1.776, 2.199], [1.538, 4.44, 2.199], [1.538, 6.215, 2.83], [4.614, 0.888, 2.83], [3.076, 3.552, 2.83], [4.614, 6.215, 2.83], [7.69, 0.888, 2.83], [6.152, 3.552, 2.83], [-1.538, 6.215, 2.83], [1.538, 0.888, 2.83], [0.0, 3.552, 2.83], [1.536, 6.222, 4.734], [4.617, 0.881, 4.732], [3.066, 3.545, 4.724], [4.615, 6.225, 4.723], [7.692, 0.89, 4.717], [6.16, 3.548, 4.723], [-1.537, 6.217, 4.734], [1.534, 0.895, 4.717], [0.003, 3.547, 4.718], [3.072, 7.113, 5.352], [6.156, 1.767, 5.351], [4.612, 4.439, 5.329], [-3.071, 7.116, 5.349], [-0.002, 1.776, 5.339], [-1.527, 4.439, 5.349], [-0.001, 7.102, 5.381], [3.076, 1.764, 5.35], [1.529, 4.444, 5.349], [4.611, 4.438, 7.194], [0.002, 1.78, 7.212], [-3.061, 7.119, 7.238], [3.068, 7.12, 7.242], [3.072, 1.766, 7.24], [1.528, 4.445, 7.24], [-1.523, 4.448, 7.242], [6.161, 1.765, 7.241], [0.003, 7.108, 7.328], [-3.08, 5.331, 7.819], [4.616, 2.664, 7.822], [3.078, 5.333, 7.821], [0.003, 0.008, 7.85], [1.537, 2.665, 7.856], [-1.531, 2.665, 7.853], [3.066, 0.013, 7.938], [0.004, 5.316, 7.933], [1.553, 8.003, 7.945], [4.619, 2.648, 9.685], [-3.076, 5.333, 9.684], [3.07, 5.337, 9.683], [-0.002, -0.0, 9.72], [1.541, 2.674, 9.735], [7.69, 2.675, 9.734], [3.059, 0.02, 9.909], [0.004, 5.287, 9.904], [6.164, 0.01, 9.926], [4.614, 4.436, 10.27], [-3.152, 7.046, 10.427], [-1.634, 4.416, 10.433], [3.159, 7.044, 10.44], [6.139, 1.872, 10.438], [3.098, 1.869, 10.443], [1.634, 4.414, 10.449], [0.005, 1.773, 10.442], [-0.01, 7.09, 10.567], [2.288, 3.082, 12.519], [4.55, 7.046, 12.558], [6.898, 3.051, 12.549], [6.707, 0.336, 12.595], [-2.378, 5.727, 12.586], [2.276, 0.37, 12.632], [2.279, 5.709, 12.614], [-0.098, 4.488, 12.666], [4.559, 1.771, 12.672], [0.047, 1.819, 12.7], [4.499, 4.399, 12.822], [-0.034, 7.026, 12.812], [6.482, 1.734, 14.719], [1.839, 1.744, 14.736], [-2.791, 7.049, 14.751], [1.836, 7.051, 14.77], [-0.464, 3.064, 14.808], [8.886, 0.406, 14.781], [1.952, 4.379, 14.786], [6.63, 4.385, 14.785], [4.104, 5.782, 14.856], [-0.478, 5.734, 14.881], [4.136, 3.025, 14.892], [4.285, 0.43, 14.871], [4.443, 4.408, 16.977], [6.745, 0.403, 16.945], [-0.181, 4.39, 16.997], [2.114, 0.399, 16.947], [-0.053, 1.748, 16.969], [-2.355, 5.738, 16.936], [4.58, 1.736, 17.026], [2.252, 5.733, 16.931], [4.566, 7.07, 16.976], [6.87, 3.051, 16.937], [-0.046, 7.048, 17.015], [2.263, 3.049, 16.932], [1.952, 4.393, 19.122], [4.264, 0.39, 19.152], [-2.64, 4.394, 19.131], [-0.348, 0.415, 19.128], [6.432, 1.751, 19.116], [4.113, 5.743, 19.117], [1.823, 1.738, 19.102], [-0.49, 5.734, 19.175], [1.819, 7.054, 19.098], [4.121, 3.059, 19.137], [-2.797, 7.038, 19.117], [-0.488, 3.059, 19.16], [-0.193, 4.409, 21.355], [2.114, 0.392, 21.275], [4.452, 4.401, 21.274], [6.722, 0.403, 21.274], [4.602, 1.746, 21.272], [2.308, 5.75, 21.246], [0.009, 1.791, 21.295], [-2.356, 5.726, 21.321], [-0.025, 7.018, 21.339], [2.319, 3.041, 21.249], [4.589, 7.056, 21.239], [6.904, 3.047, 21.313]]}, "structure_relaxed_in_r2scan": {"lattice_angstrom": [[9.227, 0.0, 0.0], [-4.614, 7.991, 0.0], [-0.983, 2.488, 37.094]], "species": ["Ta", "Ta", "Ta", "Ni", "Ni", "Ni", "Ni", "Ni", "Ta", "Ni", "Ni", "Ni", "Ni", "Ni", "Ni", "Ni", "Ni", "Ni", "Ta", "Ta", "Ta", "Ni", "Ni", "Ta", "Si", "Si", "Si", "Si", "Si", "Si", "Si", "Si", "C", "C", "C", "C", "C", "C", "C", "C", "C", "Si", "Si", "Si", "Si", "Si", "Si", "Si", "Si", "Si", "C", "C", "C", "C", "C", "C", "C", "C", "C", "Si", "Si", "Si", "Si", "Si", "Si", "Si", "Si", "Si", "C", "C", "C", "C", "C", "C", "C", "C", "C", "Si", "Si", "Si", "Si", "Si", "Si", "Si", "Si", "Si", "C", "C", "C", "C", "C", "C", "C", "C", "C", "Si", "Si", "Si", "Si", "Si", "Si", "Si", "Si", "Si", "C", "C", "C", "C", "C", "C", "C", "C", "C", "Si", "Si", "Si", "Si", "Si", "Si", "Si", "Si", "Si", "C", "C", "C", "C", "C", "C", "C", "C", "C", "Si", "Si", "Si", "Si", "Si", "Si", "Si", "Si", "Si", "C", "C", "C", "C", "C", "C", "C", "C", "C", "Si", "Si", "Si", "Si", "Si", "Si", "Si", "Si", "Si", "C", "C", "C", "C", "C", "C", "C", "C", "C", "Si", "Si", "Si", "Si", "Si", "Si", "Si", "Si", "Si", "Ni", "Ni", "Ni", "Ta", "Ni", "Ta", "Ni", "Ta", "Ni", "Ni", "Ta", "Ni", "Ni", "Ni", "Ni", "Ni", "Ni", "Ta", "Ta", "Ta", "Ni", "Ni", "Ni", "Ta", "Ta", "Ta", "Ta", "Ta", "Ni", "Ni", "Ni", "Ni", "Ni", "Ni", "Ni", "Ni", "Ta", "Ta", "Ta", "Ta", "Ni", "Ni", "Ni", "Ni", "Ni", "Ni", "Ni", "Ni", "Ta", "Ta", "Ta", "Ta", "Ni", "Ni", "Ni", "Ni", "Ni", "Ni", "Ni", "Ni"], "cartesian_positions_angstrom": [[5.058, 5.954, -13.729], [0.425, 5.893, -13.672], [2.79, 1.916, -13.701], [5.18, 3.249, -13.696], [5.186, 0.603, -13.684], [2.737, 4.524, -13.679], [-1.87, 7.274, -13.69], [-1.842, 4.586, -13.628], [7.518, 1.876, -13.539], [0.483, 0.594, -13.53], [2.739, 7.252, -13.573], [0.454, 3.253, -13.446], [4.332, 4.543, -11.784], [-0.323, 7.394, -11.755], [6.865, 3.213, -11.609], [2.082, 0.594, -11.577], [4.419, 7.251, -11.53], [2.096, 3.232, -11.494], [4.556, 1.987, -11.529], [2.223, 5.873, -11.489], [-2.461, 5.885, -11.492], [6.676, 0.541, -11.404], [-0.208, 4.665, -11.359], [-0.118, 1.857, -10.357], [0.343, 6.756, -9.842], [5.115, 4.203, -9.797], [2.69, 1.811, -9.762], [-3.368, 7.5, -9.721], [3.174, 7.477, -9.671], [1.261, 4.202, -9.673], [6.43, 1.945, -9.644], [-1.534, 4.152, -9.623], [0.031, 7.064, -7.981], [4.662, 4.425, -7.933], [-0.018, 1.795, -7.908], [3.037, 1.767, -7.9], [-3.095, 7.155, -7.879], [3.084, 7.133, -7.835], [1.528, 4.419, -7.838], [6.17, 1.776, -7.802], [-1.534, 4.425, -7.784], [4.607, 0.875, -7.325], [-1.545, 6.228, -7.304], [3.096, 3.544, -7.286], [4.626, 6.216, -7.274], [1.556, 6.206, -7.252], [1.486, 0.927, -7.228], [7.727, 0.916, -7.2], [0.0, 3.512, -7.197], [6.158, 3.546, -7.172], [1.539, 6.216, -5.358], [4.607, 0.875, -5.396], [3.089, 3.552, -5.375], [4.617, 6.207, -5.368], [7.695, 0.891, -5.318], [6.15, 3.552, -5.31], [-1.536, 6.227, -5.384], [1.53, 0.897, -5.337], [0.003, 3.55, -5.316], [3.079, 7.102, -4.726], [6.146, 1.765, -4.724], [4.612, 4.441, -4.719], [-3.074, 7.108, -4.735], [-0.0, 1.779, -4.704], [-1.533, 4.45, -4.722], [-0.003, 7.105, -4.737], [3.078, 1.772, -4.738], [1.544, 4.438, -4.728], [3.076, 7.103, -2.836], [6.152, 1.776, -2.836], [4.614, 4.44, -2.836], [-3.076, 7.103, -2.836], [0.0, 1.776, -2.836], [-1.538, 4.44, -2.836], [0.0, 7.103, -2.836], [3.076, 1.776, -2.836], [1.538, 4.44, -2.836], [0.0, 0.0, -2.205], [7.69, 2.664, -2.205], [6.152, 5.327, -2.205], [-1.538, 7.991, -2.205], [1.538, 2.664, -2.205], [0.0, 5.327, -2.205], [1.538, 7.991, -2.205], [4.614, 2.664, -2.205], [3.076, 5.327, -2.205], [0.0, 0.0, -0.312], [7.69, 2.664, -0.312], [6.152, 5.327, -0.312], [-1.538, 7.991, -0.312], [1.538, 2.664, -0.312], [0.0, 5.327, -0.312], [1.538, 7.991, -0.312], [4.614, 2.664, -0.312], [3.076, 5.327, -0.312], [3.076, 7.103, 0.312], [6.152, 1.776, 0.312], [4.614, 4.44, 0.312], [-3.076, 7.103, 0.312], [0.0, 1.776, 0.312], [-1.538, 4.44, 0.312], [0.0, 7.103, 0.312], [3.076, 1.776, 0.312], [1.538, 4.44, 0.312], [3.076, 7.103, 2.199], [6.152, 1.776, 2.199], [4.614, 4.44, 2.199], [-3.076, 7.103, 2.199], [0.0, 1.776, 2.199], [-1.538, 4.44, 2.199], [0.0, 7.103, 2.199], [3.076, 1.776, 2.199], [1.538, 4.44, 2.199], [1.538, 6.215, 2.83], [4.614, 0.888, 2.83], [3.076, 3.552, 2.83], [4.614, 6.215, 2.83], [7.69, 0.888, 2.83], [6.152, 3.552, 2.83], [-1.538, 6.215, 2.83], [1.538, 0.888, 2.83], [0.0, 3.552, 2.83], [1.53, 6.218, 4.732], [4.613, 0.878, 4.733], [3.071, 3.547, 4.721], [4.612, 6.22, 4.723], [7.69, 0.887, 4.714], [6.155, 3.546, 4.723], [-1.532, 6.218, 4.734], [1.536, 0.887, 4.714], [-0.001, 3.55, 4.712], [3.068, 7.11, 5.347], [6.155, 1.764, 5.347], [4.612, 4.437, 5.329], [-3.072, 7.11, 5.347], [-0.002, 1.775, 5.338], [-1.53, 4.438, 5.345], [-0.001, 7.102, 5.393], [3.071, 1.765, 5.345], [1.527, 4.438, 5.343], [4.61, 4.436, 7.198], [-0.002, 1.774, 7.217], [-3.072, 7.114, 7.23], [3.063, 7.113, 7.231], [3.068, 1.759, 7.226], [1.521, 4.439, 7.224], [-1.527, 4.437, 7.229], [6.155, 1.759, 7.232], [-0.004, 7.098, 7.346], [-3.072, 5.33, 7.814], [4.61, 2.65, 7.819], [3.062, 5.329, 7.816], [-0.006, 0.001, 7.848], [1.538, 2.663, 7.843], [-1.541, 2.66, 7.85], [3.051, 0.01, 7.941], [-0.002, 5.295, 7.937], [1.553, 7.999, 7.945], [4.607, 2.655, 9.673], [-3.08, 5.325, 9.668], [3.063, 5.324, 9.669], [-0.01, 0.002, 9.719], [1.538, 2.662, 9.711], [7.684, 2.658, 9.728], [3.043, 0.011, 9.914], [-0.004, 5.286, 9.91], [6.168, 0.008, 9.923], [4.61, 4.438, 10.283], [-3.167, 7.028, 10.425], [-1.646, 4.405, 10.421], [3.148, 7.025, 10.432], [6.119, 1.874, 10.441], [3.091, 1.87, 10.442], [1.631, 4.398, 10.446], [0.009, 1.779, 10.441], [-0.01, 7.087, 10.574], [2.228, 3.101, 12.52], [4.522, 7.047, 12.549], [6.858, 3.076, 12.55], [6.723, 0.341, 12.604], [-2.399, 5.712, 12.634], [2.252, 0.382, 12.626], [2.223, 5.7, 12.643], [-0.114, 4.483, 12.663], [4.527, 1.772, 12.68], [-0.003, 1.801, 12.707], [4.454, 4.39, 12.791], [-0.079, 7.039, 12.811], [6.551, 1.735, 14.712], [1.897, 1.737, 14.738], [-2.731, 7.069, 14.739], [1.878, 7.076, 14.772], [-0.399, 3.095, 14.791], [8.934, 0.409, 14.785], [1.996, 4.391, 14.822], [6.677, 4.396, 14.806], [4.172, 5.777, 14.83], [-0.413, 5.726, 14.862], [4.209, 3.055, 14.885], [4.337, 0.459, 14.874], [4.424, 4.42, 16.985], [6.733, 0.41, 16.962], [-0.196, 4.399, 17.006], [2.101, 0.403, 16.961], [-0.092, 1.751, 16.961], [-2.4, 5.738, 16.957], [4.537, 1.741, 17.028], [2.209, 5.735, 16.952], [4.514, 7.09, 16.976], [6.813, 3.066, 16.96], [-0.101, 7.072, 17.003], [2.227, 3.064, 16.952], [2.003, 4.403, 19.152], [4.316, 0.401, 19.167], [-2.593, 4.402, 19.162], [-0.303, 0.424, 19.145], [6.516, 1.75, 19.139], [4.196, 5.746, 19.128], [1.897, 1.742, 19.11], [-0.418, 5.736, 19.169], [1.889, 7.064, 19.116], [4.203, 3.072, 19.146], [-2.719, 7.052, 19.134], [-0.425, 3.07, 19.156], [-0.204, 4.414, 21.366], [2.104, 0.401, 21.282], [4.443, 4.403, 21.287], [6.718, 0.408, 21.292], [4.569, 1.736, 21.301], [2.282, 5.756, 21.274], [-0.025, 1.805, 21.318], [-2.395, 5.722, 21.364], [-0.052, 7.017, 21.371], [2.296, 3.048, 21.285], [4.564, 7.067, 21.266], [6.851, 3.062, 21.359]]}}, {"contact_face": "(101)", "contact_strains_percent": [4.4, -5.3], "area_angstrom2": 65.5, "formula": "C72Ni48Si78Ta20", "electron_barrier_eV": 1.52, "hole_barrier_eV": 1.62, "interface_energy_J_per_m2": 1.66, "rough_electron_barrier_at_the_opposite_face_eV": 1.79, "k_mesh": [4, 4, 1], "largest_force_eV_per_angstrom": 0.114, "relaxation_settled": true, "thickest_mixed_layer_angstrom": 0.0, "contact_atoms": 68, "contact_atoms_over_3.6_angstrom_from_the_semiconductors": 39, "structure_from_the_learned_potential": {"lattice_angstrom": [[6.152, 0.0, 0.0], [0.0, 10.655, 0.0], [-1.905, -1.203, 37.261]], "species": ["Ni", "Ni", "Ni", "Ni", "Ni", "Ta", "Ta", "Ta", "Ta", "Ta", "Ni", "Ni", "Ni", "Ni", "Ni", "Ni", "Ni", "Ni", "Ni", "Ni", "Si", "Si", "Si", "Si", "Si", "Si", "C", "C", "C", "C", "C", "C", "C", "C", "Si", "Si", "Si", "Si", "Si", "Si", "Si", "Si", "C", "C", "C", "C", "C", "C", "C", "C", "Si", "Si", "Si", "Si", "Si", "Si", "Si", "Si", "C", "C", "C", "C", "C", "C", "C", "C", "Si", "Si", "Si", "Si", "Si", "Si", "Si", "Si", "C", "C", "C", "C", "C", "C", "C", "C", "Si", "Si", "Si", "Si", "Si", "Si", "Si", "Si", "C", "C", "C", "C", "C", "C", "C", "C", "Si", "Si", "Si", "Si", "Si", "Si", "Si", "Si", "C", "C", "C", "C", "C", "C", "C", "C", "Si", "Si", "Si", "Si", "Si", "Si", "Si", "Si", "C", "C", "C", "C", "C", "C", "C", "C", "Si", "Si", "Si", "Si", "Si", "Si", "Si", "Si", "C", "C", "C", "C", "C", "C", "C", "C", "Si", "Si", "Si", "Si", "Si", "Si", "Si", "Si", "C", "C", "C", "C", "C", "C", "C", "C", "Si", "Si", "Si", "Si", "Si", "Si", "Si", "Si", "Ni", "Ni", "Ni", "Ni", "Ni", "Ni", "Ni", "Ni", "Ta", "Ta", "Ta", "Ta", "Ta", "Ni", "Ni", "Ni", "Ni", "Ni", "Ni", "Ni", "Ni", "Ni", "Ni", "Ta", "Ta", "Ta", "Ta", "Ta", "Ni", "Ni", "Ni", "Ni", "Ni", "Ni", "Ni", "Ni", "Ni", "Ni", "Ta", "Ta", "Ta", "Ta", "Ta", "Ni", "Ni", "Ni", "Ni", "Ni"], "cartesian_positions_angstrom": [[2.194, 6.12, -15.901], [4.474, 4.226, -15.939], [5.484, 8.58, -15.954], [0.653, 2.12, -15.805], [3.172, 10.453, -15.686], [5.96, 6.189, -15.128], [0.756, 10.358, -14.944], [4.542, 1.83, -14.868], [2.235, 3.88, -14.774], [3.316, 7.998, -14.752], [4.0, 5.555, -13.884], [2.235, 1.445, -13.856], [4.708, 9.928, -13.772], [6.05, 3.881, -13.768], [0.371, 8.164, -13.635], [1.609, 6.023, -13.436], [2.357, 9.719, -13.168], [5.957, 1.452, -12.99], [3.933, 2.896, -12.476], [4.365, 7.664, -12.371], [5.804, 5.744, -12.307], [1.514, 2.88, -12.273], [3.695, 0.629, -12.257], [0.202, 10.029, -12.261], [2.022, 7.784, -12.133], [3.022, 4.976, -12.06], [3.171, 0.07, -10.445], [4.56, 2.688, -10.458], [0.058, 10.576, -10.434], [6.092, 5.366, -10.412], [1.478, 2.683, -10.383], [4.608, 7.968, -10.378], [1.595, 7.958, -10.315], [3.038, 5.302, -10.253], [6.091, 1.762, -9.872], [1.633, 9.769, -9.808], [4.642, 9.724, -9.8], [3.067, 1.829, -9.775], [6.14, 7.128, -9.763], [4.603, 4.411, -9.758], [1.459, 4.453, -9.74], [3.129, 7.088, -9.696], [6.129, 1.761, -7.937], [1.572, 9.775, -7.906], [4.624, 9.766, -7.894], [3.056, 1.787, -7.883], [0.01, 7.105, -7.864], [1.504, 4.44, -7.86], [4.613, 4.433, -7.862], [3.087, 7.091, -7.822], [1.524, 0.892, -7.271], [4.602, 0.887, -7.269], [0.018, 8.886, -7.263], [6.134, 3.528, -7.246], [3.063, 3.557, -7.245], [3.094, 8.878, -7.241], [1.536, 6.215, -7.225], [4.629, 6.209, -7.225], [3.081, 8.882, -5.346], [0.007, 8.883, -5.359], [4.61, 0.889, -5.363], [3.071, 3.554, -5.349], [1.532, 0.889, -5.365], [-0.004, 3.541, -5.349], [4.622, 6.212, -5.335], [1.538, 6.213, -5.335], [4.618, 9.77, -4.73], [1.54, 9.77, -4.729], [-0.004, 1.77, -4.728], [4.613, 4.435, -4.724], [3.072, 1.775, -4.733], [1.533, 4.435, -4.724], [0.004, 7.107, -4.723], [3.079, 7.102, -4.724], [4.614, 9.767, -2.836], [1.538, 9.767, -2.836], [0.0, 1.776, -2.836], [4.614, 4.44, -2.836], [3.076, 1.776, -2.836], [1.538, 4.44, -2.836], [0.0, 7.103, -2.836], [3.076, 7.103, -2.836], [0.0, 0.0, -2.205], [3.076, 0.0, -2.205], [1.538, 2.664, -2.205], [0.0, 5.327, -2.205], [4.614, 2.664, -2.205], [3.076, 5.327, -2.205], [1.538, 7.991, -2.205], [4.614, 7.991, -2.205], [0.0, 0.0, -0.312], [3.076, 0.0, -0.312], [1.538, 2.664, -0.312], [0.0, 5.327, -0.312], [4.614, 2.664, -0.312], [3.076, 5.327, -0.312], [1.538, 7.991, -0.312], [4.614, 7.991, -0.312], [4.614, 9.767, 0.312], [1.538, 9.767, 0.312], [0.0, 1.776, 0.312], [4.614, 4.44, 0.312], [3.076, 1.776, 0.312], [1.538, 4.44, 0.312], [0.0, 7.103, 0.312], [3.076, 7.103, 0.312], [4.614, 9.767, 2.199], [1.538, 9.767, 2.199], [0.0, 1.776, 2.199], [4.614, 4.44, 2.199], [3.076, 1.776, 2.199], [1.538, 4.44, 2.199], [0.0, 7.103, 2.199], [3.076, 7.103, 2.199], [3.076, 8.879, 2.83], [0.0, 8.879, 2.83], [4.614, 0.888, 2.83], [3.076, 3.552, 2.83], [1.538, 0.888, 2.83], [0.0, 3.552, 2.83], [4.614, 6.215, 2.83], [1.538, 6.215, 2.83], [3.075, 8.881, 4.722], [-0.002, 8.878, 4.724], [4.615, 0.891, 4.732], [3.079, 3.556, 4.731], [1.539, 0.894, 4.731], [0.002, 3.554, 4.727], [4.614, 6.213, 4.725], [1.538, 6.214, 4.727], [4.613, 9.767, 5.347], [1.535, 9.77, 5.34], [-0.0, 1.783, 5.355], [4.62, 4.438, 5.354], [3.079, 1.783, 5.358], [1.538, 4.438, 5.355], [-0.002, 7.1, 5.343], [3.077, 7.104, 5.34], [1.529, 9.77, 7.222], [3.079, 7.102, 7.226], [-0.002, 7.094, 7.233], [4.611, 9.765, 7.24], [-0.002, 1.791, 7.253], [4.627, 4.436, 7.252], [3.082, 1.786, 7.257], [1.54, 4.435, 7.253], [1.533, 7.99, 7.841], [6.149, 0.015, 7.852], [3.062, 0.003, 7.852], [4.616, 7.982, 7.86], [3.088, 5.326, 7.85], [0.006, 5.328, 7.884], [1.539, 2.657, 7.891], [4.617, 2.672, 7.915], [1.528, 7.989, 9.722], [3.038, 10.657, 9.735], [4.614, 7.972, 9.742], [6.142, 0.034, 9.746], [3.1, 5.322, 9.734], [0.009, 5.327, 9.797], [1.55, 2.644, 9.806], [4.612, 2.679, 9.856], [4.586, 9.796, 10.302], [1.606, 4.435, 10.35], [1.515, 9.76, 10.389], [3.036, 7.073, 10.379], [0.046, 7.111, 10.462], [4.606, 4.474, 10.501], [3.085, 1.743, 10.476], [6.137, 1.774, 10.509], [4.534, 8.059, 11.822], [0.335, 5.175, 11.998], [1.389, 2.782, 12.091], [5.135, 10.424, 12.392], [1.046, 9.26, 12.505], [4.251, 5.593, 12.61], [2.283, 7.167, 12.59], [3.264, 1.233, 12.679], [4.872, 3.067, 13.283], [0.96, 0.828, 13.607], [3.34, 9.362, 13.623], [2.172, 4.892, 13.587], [6.007, 7.302, 13.607], [2.538, 2.618, 14.549], [6.006, 4.966, 14.521], [4.784, 0.735, 14.582], [3.692, 6.948, 14.621], [1.107, 9.061, 14.906], [2.607, 0.269, 15.624], [4.928, 8.96, 15.525], [3.864, 4.529, 15.51], [0.127, 2.571, 15.365], [1.422, 6.654, 15.55], [5.247, 6.483, 16.501], [1.585, 4.32, 16.481], [0.259, 0.136, 16.513], [2.8, 8.539, 16.618], [4.06, 2.197, 16.499], [0.436, 8.401, 17.421], [3.025, 6.134, 17.558], [1.736, 1.988, 17.392], [4.2, 10.404, 17.624], [5.499, 4.031, 17.461], [1.839, 10.282, 18.406], [4.399, 8.005, 18.612], [3.24, 3.752, 18.448], [5.669, 1.612, 18.498], [0.722, 5.961, 18.345], [4.691, 5.617, 19.392], [0.956, 3.484, 19.39], [5.807, 9.895, 19.512], [2.019, 7.831, 19.45], [3.346, 1.418, 19.422], [5.995, 7.409, 20.588], [2.362, 5.446, 20.234], [1.068, 1.088, 20.521], [3.426, 9.764, 20.345], [4.886, 3.194, 20.429]]}, "structure_relaxed_in_r2scan": {"lattice_angstrom": [[6.152, 0.0, 0.0], [0.0, 10.655, 0.0], [-1.885, -1.189, 37.255]], "species": ["Ni", "Ni", "Ni", "Ni", "Ni", "Ta", "Ta", "Ta", "Ta", "Ta", "Ni", "Ni", "Ni", "Ni", "Ni", "Ni", "Ni", "Ni", "Ni", "Ni", "Si", "Si", "Si", "Si", "Si", "Si", "C", "C", "C", "C", "C", "C", "C", "C", "Si", "Si", "Si", "Si", "Si", "Si", "Si", "Si", "C", "C", "C", "C", "C", "C", "C", "C", "Si", "Si", "Si", "Si", "Si", "Si", "Si", "Si", "C", "C", "C", "C", "C", "C", "C", "C", "Si", "Si", "Si", "Si", "Si", "Si", "Si", "Si", "C", "C", "C", "C", "C", "C", "C", "C", "Si", "Si", "Si", "Si", "Si", "Si", "Si", "Si", "C", "C", "C", "C", "C", "C", "C", "C", "Si", "Si", "Si", "Si", "Si", "Si", "Si", "Si", "C", "C", "C", "C", "C", "C", "C", "C", "Si", "Si", "Si", "Si", "Si", "Si", "Si", "Si", "C", "C", "C", "C", "C", "C", "C", "C", "Si", "Si", "Si", "Si", "Si", "Si", "Si", "Si", "C", "C", "C", "C", "C", "C", "C", "C", "Si", "Si", "Si", "Si", "Si", "Si", "Si", "Si", "C", "C", "C", "C", "C", "C", "C", "C", "Si", "Si", "Si", "Si", "Si", "Si", "Si", "Si", "Ni", "Ni", "Ni", "Ni", "Ni", "Ni", "Ni", "Ni", "Ta", "Ta", "Ta", "Ta", "Ta", "Ni", "Ni", "Ni", "Ni", "Ni", "Ni", "Ni", "Ni", "Ni", "Ni", "Ta", "Ta", "Ta", "Ta", "Ta", "Ni", "Ni", "Ni", "Ni", "Ni", "Ni", "Ni", "Ni", "Ni", "Ni", "Ta", "Ta", "Ta", "Ta", "Ta", "Ni", "Ni", "Ni", "Ni", "Ni"], "cartesian_positions_angstrom": [[2.145, 6.15, -15.898], [4.47, 4.2, -15.907], [5.449, 8.566, -15.906], [0.664, 2.105, -15.818], [3.151, 10.47, -15.711], [5.943, 6.205, -15.07], [0.76, 10.341, -14.929], [4.542, 1.831, -14.87], [2.209, 3.896, -14.781], [3.279, 7.998, -14.73], [3.965, 5.575, -13.895], [2.244, 1.444, -13.885], [4.685, 9.949, -13.804], [6.084, 3.878, -13.754], [0.443, 8.191, -13.628], [1.611, 6.046, -13.416], [2.342, 9.739, -13.127], [5.973, 1.458, -13.017], [3.918, 2.916, -12.502], [4.437, 7.67, -12.397], [5.809, 5.734, -12.287], [1.534, 2.845, -12.268], [3.688, 0.654, -12.262], [0.143, 10.04, -12.259], [2.086, 7.774, -12.114], [3.027, 4.995, -12.05], [3.17, 0.077, -10.46], [4.555, 2.696, -10.436], [0.051, 10.57, -10.44], [6.099, 5.364, -10.413], [1.479, 2.685, -10.39], [4.614, 7.962, -10.369], [1.606, 7.962, -10.322], [3.045, 5.305, -10.255], [6.088, 1.765, -9.87], [1.631, 9.768, -9.81], [4.637, 9.719, -9.799], [3.067, 1.831, -9.771], [6.146, 7.127, -9.764], [4.606, 4.415, -9.747], [1.467, 4.451, -9.734], [3.133, 7.09, -9.684], [6.131, 1.76, -7.934], [1.573, 9.775, -7.908], [4.622, 9.768, -7.895], [3.056, 1.787, -7.882], [0.015, 7.104, -7.865], [1.508, 4.437, -7.857], [4.616, 4.436, -7.857], [3.089, 7.091, -7.817], [1.525, 0.89, -7.27], [4.603, 0.886, -7.268], [0.017, 8.884, -7.266], [6.135, 3.528, -7.244], [3.066, 3.555, -7.243], [3.094, 8.878, -7.24], [1.537, 6.213, -7.223], [4.632, 6.211, -7.222], [3.08, 8.879, -5.347], [0.007, 8.881, -5.361], [4.609, 0.887, -5.363], [3.071, 3.55, -5.349], [1.53, 0.884, -5.364], [-0.003, 3.538, -5.348], [4.622, 6.211, -5.334], [1.538, 6.208, -5.335], [4.618, 9.769, -4.731], [1.54, 9.768, -4.729], [-0.004, 1.769, -4.728], [4.613, 4.435, -4.724], [3.07, 1.773, -4.733], [1.534, 4.434, -4.723], [0.005, 7.105, -4.723], [3.079, 7.101, -4.723], [4.614, 9.767, -2.836], [1.538, 9.767, -2.836], [0.0, 1.776, -2.836], [4.614, 4.44, -2.836], [3.076, 1.776, -2.836], [1.538, 4.44, -2.836], [0.0, 7.103, -2.836], [3.076, 7.103, -2.836], [0.0, 0.0, -2.205], [3.076, 0.0, -2.205], [1.538, 2.664, -2.205], [0.0, 5.327, -2.205], [4.614, 2.664, -2.205], [3.076, 5.327, -2.205], [1.538, 7.991, -2.205], [4.614, 7.991, -2.205], [0.0, 0.0, -0.312], [3.076, 0.0, -0.312], [1.538, 2.664, -0.312], [0.0, 5.327, -0.312], [4.614, 2.664, -0.312], [3.076, 5.327, -0.312], [1.538, 7.991, -0.312], [4.614, 7.991, -0.312], [4.614, 9.767, 0.312], [1.538, 9.767, 0.312], [0.0, 1.776, 0.312], [4.614, 4.44, 0.312], [3.076, 1.776, 0.312], [1.538, 4.44, 0.312], [0.0, 7.103, 0.312], [3.076, 7.103, 0.312], [4.614, 9.767, 2.199], [1.538, 9.767, 2.199], [0.0, 1.776, 2.199], [4.614, 4.44, 2.199], [3.076, 1.776, 2.199], [1.538, 4.44, 2.199], [0.0, 7.103, 2.199], [3.076, 7.103, 2.199], [3.076, 8.879, 2.83], [0.0, 8.879, 2.83], [4.614, 0.888, 2.83], [3.076, 3.552, 2.83], [1.538, 0.888, 2.83], [0.0, 3.552, 2.83], [4.614, 6.215, 2.83], [1.538, 6.215, 2.83], [3.072, 8.882, 4.721], [-0.004, 8.879, 4.722], [4.614, 0.891, 4.731], [3.076, 3.555, 4.728], [1.537, 0.895, 4.73], [0.0, 3.555, 4.723], [4.61, 6.214, 4.722], [1.534, 6.216, 4.724], [4.61, 9.768, 5.349], [1.532, 9.772, 5.342], [-0.002, 1.787, 5.356], [4.616, 4.44, 5.35], [3.078, 1.784, 5.356], [1.536, 4.442, 5.35], [-0.007, 7.103, 5.344], [3.073, 7.108, 5.341], [1.524, 9.778, 7.222], [3.068, 7.112, 7.223], [-0.015, 7.105, 7.232], [4.605, 9.771, 7.239], [-0.004, 1.799, 7.254], [4.618, 4.444, 7.243], [3.082, 1.789, 7.251], [1.534, 4.443, 7.244], [1.521, 8.001, 7.844], [6.142, 0.022, 7.859], [3.059, 0.008, 7.86], [4.601, 7.991, 7.87], [3.081, 5.337, 7.846], [-0.002, 5.337, 7.877], [1.546, 2.669, 7.883], [4.613, 2.685, 7.911], [1.514, 8.009, 9.718], [3.046, 10.663, 9.74], [4.595, 7.985, 9.758], [6.142, 0.043, 9.747], [3.084, 5.34, 9.723], [-0.0, 5.341, 9.778], [1.566, 2.665, 9.793], [4.609, 2.704, 9.85], [4.588, 9.801, 10.335], [1.589, 4.452, 10.339], [1.514, 9.781, 10.408], [3.006, 7.086, 10.381], [0.042, 7.115, 10.463], [4.594, 4.506, 10.496], [3.094, 1.749, 10.47], [6.144, 1.797, 10.463], [4.54, 7.991, 11.859], [0.373, 5.131, 12.035], [1.323, 2.722, 12.089], [5.152, 10.331, 12.428], [1.092, 9.258, 12.517], [4.302, 5.497, 12.668], [2.287, 7.114, 12.586], [3.291, 1.238, 12.679], [4.916, 3.042, 13.298], [0.969, 0.807, 13.61], [3.342, 9.359, 13.635], [2.178, 4.852, 13.604], [6.033, 7.256, 13.608], [2.55, 2.591, 14.56], [6.027, 4.931, 14.61], [4.793, 0.716, 14.584], [3.695, 6.961, 14.586], [1.12, 9.027, 14.91], [2.604, 0.272, 15.627], [4.958, 8.951, 15.514], [3.846, 4.55, 15.506], [0.157, 2.533, 15.412], [1.442, 6.645, 15.54], [5.25, 6.485, 16.506], [1.593, 4.31, 16.507], [0.278, 0.116, 16.527], [2.823, 8.536, 16.613], [4.059, 2.205, 16.495], [0.453, 8.369, 17.436], [3.03, 6.141, 17.552], [1.754, 1.956, 17.436], [4.212, 10.412, 17.594], [5.483, 4.049, 17.45], [1.883, 10.234, 18.433], [4.381, 8.032, 18.623], [3.225, 3.766, 18.464], [5.657, 1.642, 18.49], [0.722, 5.935, 18.416], [4.664, 5.632, 19.406], [0.944, 3.487, 19.414], [5.811, 9.909, 19.497], [2.028, 7.799, 19.47], [3.359, 1.409, 19.43], [5.971, 7.429, 20.587], [2.383, 5.407, 20.3], [1.069, 1.101, 20.514], [3.449, 9.737, 20.391], [4.87, 3.201, 20.465]]}}], "notes_on_the_results": {"notes": ["the search could add or remove atoms at the chemical potentials given, as if from a reservoir, and the interface energy includes what that gained; had the two crystals been their only source, with pure elements left over, the same cells would give 2.08 J/m², or less if those elements reacted in turn"]}, "run_times": ["structure search with the learned potential PET-MAD, 3 runs (195 to 236 atoms): 738 to 1,239 s each on 16 vCPUs (Intel Xeon).", "r²SCAN relaxation in our DFT code, 2 runs (218 to 236 atoms): 154 to 169 s each on 16 vCPUs (AMD EPYC).", "r²SCAN single point in our DFT code (236 atoms): 1,800 s on 16 vCPUs (AMD EPYC).", "r²SCAN single point in our DFT code (218 atoms): 224 s on 16 vCPUs (AMD EPYC)."]}